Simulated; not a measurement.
{"formula": "SrLaAuSe2S", "space_group": "Cmcm", "property": "electric field gradients and quadrupole couplings", "method": {"name": "r²SCAN+rVV10", "program": "dft", "known_error": "These runs use's own PAW data, which differ from the ground state's."}, "notes": ["The gradients are for atoms at rest. Vzz is the tensor's principal value of largest size. A coupling is the size of eQVzz/h, for the isotope's tabulated quadrupole moment Q (Stone, IAEA, INDC(NDS)-0833, 2021).", "Spin–orbit coupling is left out, which can move the gradients at and beside Au. In our tests it moved some heavy elements' by next to nothing, and Bi's in Bi₂Se₃ by over half.", "The remaining notes are on the crystal's structure and ground state.", "The gap in r²SCAN+rVV10 is typically 20 to 30% too narrow, by our tests."], "caution": "Some of these results are doubtful; see the notes after them.", "values": {"sites": {"Sr": {"Vzz_1e21_V_per_m2": -2.72, "asymmetry": 0.35, "isotope": "87Sr", "quadrupole_coupling_size_MHz": 20.1, "highest_NQR_line_MHz": 3.32}, "La": {"Vzz_1e21_V_per_m2": 2.38, "asymmetry": 0.91, "isotope": "139La", "quadrupole_coupling_size_MHz": 11.9, "highest_NQR_line_MHz": 2.31}, "Au": {"Vzz_1e21_V_per_m2": -7.57, "asymmetry": 0.9, "Vzz_axis": "along c", "isotope": "197Au", "quadrupole_coupling_size_MHz": 100, "highest_NQR_line_MHz": 56.4}, "Se": {"Vzz_1e21_V_per_m2": 20.7, "asymmetry": 0.06}, "S": {"Vzz_1e21_V_per_m2": -7.74, "asymmetry": 0.95, "isotope": "33S", "quadrupole_coupling_size_MHz": 13.0, "highest_NQR_line_MHz": 7.4}}}, "structure": {"cell": {"a": 4.209, "b": 13.619, "c": 10.739}, "sites": [["Sr", "4c", 0, 0.2572, 0.25], ["La", "4a", 0, 0, 0], ["Au", "4c", 0, 0.5266, 0.25], ["Se", "8f", 0, 0.3492, 0.5653], ["S", "4c", 0, 0.9156, 0.25]], "relaxed_in": "r²SCAN+rVV10", "starting_structure": "a calculated one from the Open Quantum Materials Database"}, "ground_state": {"method": "r²SCAN+rVV10", "program": "dft", "energy_above_hull_meV_per_atom": 78, "magnetic_order": "none"}, "notes_on_the_results": {"notes": ["By Löwdin's projections in the DFT code, Au's d orbitals hold 9.70 electrons, and dxy + dx²−y² − (dxz + dyz)/2 − dz² is +0.02, with z along the axis of Vzz. These counts move charge from anions to cations, so they compare only between sites with like neighbours, and to about 0.03 electron. A positive imbalance makes Vzz more positive, but uneven p orbitals, which aren't counted, often outweigh it.", "The gradient at Au is less sure than the known error says. Those of linear gold(I) were 11 to 38% too small, and those of square-planar gold(III) up to 1.9 mm/s off, most of all where the measured one is near zero.", "Where the asymmetry is near 1, Vzz's sign and axis say little."]}, "run_times": {"this_property": ["r²SCAN+rVV10 single point with electric field gradients (12 atoms, 144 k-points): 48 s on 4 vCPUs (Intel Xeon).", "r²SCAN+rVV10 single point (12 atoms, 144 k-points): 37 s on 4 vCPUs (AMD EPYC).", "Together these used 5.7 vCPU-minutes."]}}